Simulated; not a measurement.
{"formula": "MgB4", "space_group": "Pnma", "property": "thermal expansion", "method": {"name": "the quasi-harmonic approximation to first order (Grüneisen's relation), by finite displacements in r²SCAN", "program": "The DFT code for the forces and stresses, with our own scripts for the phonons and their sums", "known_error": "In our test of r²SCAN on 31 insulators without moments, mostly simple and all bonded in three dimensions, the mean coefficient near 300 K was typically 9% from the measured one, and nine in ten were within 20%, while the seven whose axes were compared, all uniaxial, were typically 1 × 10⁻⁶/K off along an axis and 4 at worst, which a crystal that expands more may exceed."}, "notes": ["The phonons are frozen waves at 3 special wavevectors, in supercells of up to 80 atoms, with the crystal pulled and pushed by up to 0.8%.", "The modes and the stiffness are kept as at 0 K, so above 300 K a real crystal's coefficient usually rises further than these do.", "The full quasi-harmonic approximation, which lets the crystal soften as it swells and here, as a simplification, takes each frequency as a straight line in the strain, tends to overshoot in insulators.", "The listed modes are at the volume of 0 K, and their Grüneisen parameters are for pressure from all sides. A single mode's is less sure than a group's, above all at a low frequency.", "Left out are defects, melting and other changes of phase, and any anharmonicity beyond the modes' shift with strain.", "A mean coefficient is over the directions, and at one temperature unless a range is named. The bulk moduli are Reuss's bound. Those at 0 and 300 K are the static lattice's at those temperatures' volumes, so they have only the softening that comes from swelling. The modes are grouped by frequency, and their Grüneisen parameters are weighted by heat capacity. Those, the thermal pressures and any compliances are at the volume of 0 K with zero-point motion, and the mean coefficient is the thermal pressure over three times the modulus there.", "Wavevectors q are in the reciprocal axes of the conventional cell."], "caution": "Some of these results are doubtful; see the notes after them.", "structure": {"cell": {"a": 5.484, "b": 4.38, "c": 7.398}, "sites": [["Mg", "4c", 0.0431, 0.25, 0.1387], ["B", "4c", 0.0521, 0.25, 0.6478], ["B", "4c", 0.2214, 0.25, 0.8477], ["B", "8d", 0.1328, 0.0581, 0.4372]], "relaxed_in": "r²SCAN", "starting_structure": "a measured one from the Crystallography Open Database"}, "values": {"mean_linear_expansion_at_300_K_1e-6_per_K": 5.7, "expansion_by_axis_at_300_K_1e-6_per_K": {"a": -6.7, "b": 5.2, "c": 18.7}, "thermal_pressure_by_axis_at_300_K_MPa_per_K": {"a": 1.6, "b": 3.2, "c": 4.5}, "compliances_at_0_K_per_TPa": {"S11": 7.48, "S22": 2.02, "S33": 6.04, "S12": 0.13, "S13": -4.37, "S23": -0.33}, "mean_linear_expansion_by_temperature_1e-6_per_K": {"100 K": 1.8, "200 K": 3.9, "300 K": 5.7, "400 K": 7.0, "500 K": 7.8, "700 K": 8.8, "1000 K": null, "1300 K": null}, "mean_linear_expansion_from_300_to_1000_K_1e-6_per_K": null, "fully_quasi_harmonic_expansion_at_300_K_1e-6_per_K": 5.9, "mean_gruneisen_parameter_at_300_K": 1.05, "mean_frequency_by_third_of_the_modes_cm-1": {"lowest": 267, "middle": 595, "highest": 894}, "gruneisen_parameter_by_third_of_the_modes": {"lowest": 1.2, "middle": 0.8, "highest": 1.1}, "part_of_mean_expansion_by_third_of_the_modes_1e-6_per_K": {"lowest": 3.4, "middle": 1.4, "highest": 0.9}, "thermal_pressure_at_300_K_MPa_per_K": 2.7, "zero_point_swelling_percent_of_volume": 1.23, "volume_at_300_K_Å3_per_atom": 9.02, "density_at_300_K_g_per_cm3": 2.49, "static_bulk_modulus_GPa": 162, "bulk_modulus_at_0_K_GPa": 156, "bulk_modulus_at_300_K_GPa": 155, "heat_capacity_at_constant_pressure_at_300_K_J_per_K_mol_atoms": 13.9, "specific_heat_at_300_K_J_per_g_K": 1.03, "calculated_wavevectors": [{"at": "q = (1/4, 0, 1/4)", "percent_of_zone": 25.0, "modes_as_cm-1_and_gruneisen_parameter": [[82, 2.2], [89, 3.6], [96, 0.5], [159, 1.5], [182, 1.45], [193, 0.64], [198, 0.74], [205, 1.54], [220, 0.68], [226, 1.18], [235, 1.37], [256, 1.06], [268, 1.21], [313, 1.29], [322, 1.17], [330, 1.07], [382, 1.37], [396, 1.31], [432, 0.97], [448, 0.69], [465, 0.92], [471, 0.65], [505, 0.46], [530, 0.56], [545, 0.95], [547, 0.48], [567, 0.95], [574, 0.46], [579, 0.9], [595, 0.92], [617, 0.64], [621, 0.62], [622, 0.63], [635, 0.94], [638, 0.73], [646, 0.91], [654, 0.75], [674, 1.0], [678, 0.86], [685, 0.92], [707, 1.07], [724, 1.03], [737, 0.95], [767, 0.88], [786, 0.94], [802, 0.75], [803, 0.98], [828, 0.79], [885, 1.26], [890, 1.21], [924, 1.27], [927, 1.36], [933, 1.13], [939, 1.08], [945, 1.36], [961, 1.34], [1095, 1.15], [1098, 1.18], [1105, 1.2], [1115, 1.21]]}, {"at": "q = (1/4, 1/4, 1/4)", "percent_of_zone": 50.0, "modes_as_cm-1_and_gruneisen_parameter": [[111, 2.6], [133, 1.9], [145, 1.0], [172, 1.22], [183, 1.35], [190, 1.28], [214, 1.23], [229, 1.12], [239, 1.13], [263, 0.83], [269, 0.89], [293, 1.09], [312, 0.95], [315, 1.05], [335, 1.01], [364, 1.15], [375, 1.06], [404, 1.03], [411, 0.99], [430, 0.66], [466, 0.65], [505, 0.7], [517, 0.81], [523, 0.82], [526, 0.8], [547, 0.63], [553, 0.82], [562, 0.73], [571, 0.67], [588, 0.79], [602, 0.71], [613, 0.71], [632, 0.69], [636, 0.74], [642, 0.75], [658, 0.95], [664, 0.88], [676, 0.91], [684, 0.96], [699, 0.95], [705, 1.02], [716, 1.05], [745, 0.94], [757, 0.93], [783, 0.91], [802, 0.88], [806, 0.76], [819, 0.91], [851, 1.15], [862, 1.12], [885, 1.14], [900, 1.14], [955, 1.38], [971, 1.37], [980, 1.29], [990, 1.27], [1087, 1.16], [1090, 1.18], [1095, 1.2], [1101, 1.2]]}, {"at": "q = (1/4, 1/2, 1/4)", "percent_of_zone": 25.0, "modes_as_cm-1_and_gruneisen_parameter": [[142, 1.6], [142, 1.6], [162, 1.6], [162, 1.6], [188, 1.61], [188, 1.61], [224, 1.16], [224, 1.16], [271, 0.78], [271, 0.78], [278, 0.87], [278, 0.87], [323, 0.75], [323, 0.75], [363, 0.72], [363, 0.72], [391, 0.98], [391, 0.98], [432, 0.82], [432, 0.82], [495, 0.8], [495, 0.8], [521, 0.73], [521, 0.73], [543, 0.87], [543, 0.87], [576, 0.87], [576, 0.87], [593, 0.87], [593, 0.87], [611, 0.68], [611, 0.68], [637, 0.72], [637, 0.72], [651, 0.76], [651, 0.76], [685, 1.02], [685, 1.02], [691, 1.01], [691, 1.01], [706, 0.82], [706, 0.82], [730, 0.87], [730, 0.87], [771, 1.01], [771, 1.01], [784, 0.98], [784, 0.98], [853, 0.96], [853, 0.96], [879, 1.08], [879, 1.08], [985, 1.34], [985, 1.34], [1007, 1.36], [1007, 1.36], [1080, 1.16], [1080, 1.16], [1083, 1.16], [1083, 1.16]]}]}, "measured": ["Measured: density 2.495 g/cm³ (pycnometry).", "Measured: heat capacity 70.35 J/(mol K), or 14.07 J/(K·mol of atoms) (299.53 K, corrected for impurities).", "Measured: heat capacity 70.3 J/(mol K), or 14.1 J/(K·mol of atoms) (298 K).", "Measured: heat capacity 70.17 J/(mol K) (298 K).", "Measured: volume 9.04 Å³/atom (diffraction)."], "ground_state": {"method": "r²SCAN", "program": "dft", "energy_above_hull_meV_per_atom": 0, "magnetic_order": "none"}, "notes_on_the_results": {"notes": ["As a check, a set that samples the zone more coarsely (4 special wavevectors, in supercells of up to 40 atoms) gives a mean coefficient of 5.8 × 10⁻⁶/K and a mean Grüneisen parameter of 1.06. Along an axis the two sets' coefficients differ by up to 1.1 × 10⁻⁶/K. Both sets were chosen by the learned potentials PET-OMAD and PET-MAD, which give 3.1 and 5.0 × 10⁻⁶/K for the mean coefficient, on structures that the potentials relaxed and DFT didn't.", "By 1000 K its length along an axis has changed by over 1.7%, beyond which this first-order theory isn't trusted. At face value, and if the crystal stays solid, its mean coefficients in 10⁻⁶/K are 9.4 at 1000 K, 9.6 at 1300 K and an average of 8.3 from 300 to 1000 K, none of which is counted as a result.", "In the coarser set of wavevectors, the Grüneisen parameters of the groups of modes differ by up to 0.02, and their mean frequencies by up to 1%.", "No mode at these wavevectors has a negative Grüneisen parameter.", "In DFT the crystal has no imaginary mode at the wavevectors that were calculated for these numbers, near the volume that zero-point motion gives it. It is stable throughout the zone in the learned potentials PET-OMAD, PET-MAD and PET-OMat, on structures that the potentials relaxed and DFT didn't.", "A separate calculation of its harmonic spectrum, by frozen waves, found no imaginary mode at its own wavevectors.", "The remaining notes are on the crystal's structure and ground state.", "In r²SCAN, a gap as narrow as this crystal's is often half the real one, or less."]}, "run_times": {"this_property": ["The learned potential PET-OMAD, relaxation, and quasi-harmonic phonons in supercells (20-atom unit cell): 3.9 min on 4 vCPUs (Intel Xeon).", "The learned potential PET-MAD, relaxation, and quasi-harmonic phonons in supercells (20-atom unit cell): 4.9 min on 4 vCPUs (Intel Xeon).", "The learned potential PET-OMat, relaxation, and quasi-harmonic phonons in supercells (20-atom unit cell): 3.8 min on 4 vCPUs (Intel Xeon).", "r²SCAN single point, 34 runs (20 atoms, 280 k-points): 15 to 24 s each on 4 vCPUs (AMD EPYC), summing to 9.7 min.", "r²SCAN single point, 594 runs: from 25 s (40 atoms, 140 k-points) to 2.5 min (80 atoms, 90 k-points) on 16 vCPUs, summing to 12 h.", "Together these used 187 vCPU-hours."]}}